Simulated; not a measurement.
{"formula": "LaNi4Sn6", "space_group": "Fmm2", "property": "Bader charges", "method": {"name": "r²SCAN, with Bader's analysis of the density", "program": "our DFT code", "known_error": "In our tests on over 100 crystals, our DFT code's and VASP's mean charges of an element differed by 0.01 e in the median, and by about 0.3 e at most, in perchlorates, where our DFT code's match a calculation with all the electrons."}, "notes": ["Sites are numbered by element in the order of the structure's list, and are given only where an element's atoms differ by 0.05 e or more.", "A Bader charge is not an oxidation state: in a salt it's usually smaller, and in an alloy it also counts how the atoms share the space.", "Our own script averages the atoms' charges, and gives any maximum of the density on a bond between two like atoms of a non-metal or metalloid to those atoms.", "Electrons between the atoms, as in an electride, count as an atom's unless the density has a maximum there.", "The values leave out spin–orbit coupling."], "structure": {"cell": {"a": 9.402, "b": 9.983, "c": 9.316}, "sites": [["La", "4a", 0, 0, 0], ["Ni", "8c", 0, 0.1685, 0.4249], ["Ni", "8d", 0.1555, 0, 0.5869], ["Sn", "8b", 0.25, 0.25, 0.0053], ["Sn", "8c", 0, 0.1896, 0.7068], ["Sn", "8d", 0.1821, 0, 0.3048]], "relaxed_in": "r²SCAN", "starting_structure": "a calculated one from the Alexandria database"}, "values": {"mean_charges_e": {"La": 1.39, "Ni": -0.38, "Sn": 0.02}, "charges_of_unlike_sites_e": {"Ni1": -0.41, "Ni2": -0.35, "Sn1": -0.04, "Sn2": 0.07, "Sn3": 0.04}, "mean_basin_volumes_Å3": {"La": 22.4, "Ni": 14.1, "Sn": 23.3}}, "ground_state": {"method": "r²SCAN", "program": "our DFT code", "energy_above_hull_meV_per_atom": 104, "magnetic_order": "none"}, "run_times": {"this_property": ["Our DFT code, r²SCAN single point with Bader charges (11 atoms, 432 k-points): 2.0 min on 4 vCPUs (Intel Xeon)."]}}